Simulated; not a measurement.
{"material": "amorphous SiO₂/largely crystalline HfO₂ with an oxide layer of 75% Be and 25% Li", "family": "dipole layers between amorphous silica and largely crystalline hafnia", "design": {"dopant": "Li", "codopant": "Be", "share": 75}, "added_cations_1e14_per_cm2": {"Be": 5.44, "Li": 1.81}, "method": "Learned potentials made this structure. NEP89 quenched the two films, and PET-MAD relaxed them, and then, with every mass set to 25 u, melted the middle of the stack at 5000 K, held it at 3200 K for 4.5 ps, cooled it to 1400 K in 9 ps and then to 100 K, and relaxed it. r²SCAN at 500 eV (PAW, Γ point, dipole correction) then relaxed it for up to 12 steps, towards 0.12 eV/Å. Atoms tagged 0 stayed where the potentials put them, and those tagged 2 moved as one body. The undoped stacks' and crystalline oxides' values were calculated beforehand in the DFT code, with the same PAW files. A threshold shift is the vacuum step of a blank, which is the same stack with a layer of HfO₂, less this stack's.", "check_against_measurements": "This method missed its check: for six elements, differences between mean shifts were 0.32 V off, where 0.25 was allowed and predicting no change gives 0.44. That supports a large change's direction, and not its size. The other quantities are unchecked. No measured shift was compared for Be. No measured shift was compared for Li.", "limits": "There is no silicon channel, gate metal or fixed charge, and the layer was put at the interface by hand. The potentials have no explicit long-range electrostatics. PET-MAD's energies favour large dipoles more than r²SCAN's do, so it probably exaggerates differences between layers. The slab's free faces can set its gap. The melt's height is fixed by an assumed volume for each oxide, which the added thickness mostly repeats.", "note": "This is one small glass. Its step scatters from glass to glass by 0.6 to 1.2 V, depending on the layer, so only the mean of many is a prediction. A state's shares are as the DFT code divides it among the atoms, and another division would give other shares.", "zero_of_the_shifts": "The blank only adds HfO₂ to HfO₂, which should shift nothing, yet its vacuum step lies 0.26 ± 0.05 V from that of the stack with no layer, for an unknown cause. So the zero of these shifts is unsure by about that much, and those from the blank were mostly more negative than the measured ones. This layer's mean shift is negative from the blank and positive from the stack with no layer, so the calculation doesn't show which way it moves a threshold.", "threshold_shift_of_all_cells_V": {"mean": -0.21, "standard_error": 0.079, "cells": 128, "mean_from_the_stack_with_no_layer": 0.055}, "r2SCAN": {"vacuum_step_hafnia_less_silica_eV": -1.341, "slab_gap_eV": 4.315, "highest_filled_state_shares": {"O": 0.95, "Si": 0.0, "Hf": 0.05, "Be": 0.0, "Li": 0.0}, "lowest_empty_state_shares": {"O": 0.42, "Si": 0.0, "Hf": 0.58, "Be": 0.0, "Li": 0.0}, "threshold_shift_V": -0.303, "largest_force_left_eV_per_angstrom": 0.061, "dopants": {"Be": {"effective_coordination_number": 3.02, "oxygen_bond_angstrom": 1.546, "share_of_its_oxygens_on_Si": 0.53, "share_of_its_oxygens_on_Hf": 0.53}, "Li": {"effective_coordination_number": 3.4, "oxygen_bond_angstrom": 1.925, "share_of_its_oxygens_on_Si": 1.0, "share_of_its_oxygens_on_Hf": 0.0}}, "Si_O_Si_bridges": 42, "oxygens_on_one_Si": 12, "O_O_bonds": 0}, "structure_from_the_learned_potentials": {"cell_angstrom": [10.5, 10.5, 27.0], "elements": "O Si Si O O Si Si O O Si O O Si O O O O O Si O O O O O O O O O Si O O Si O O O Si Si O O O Si O O O Si O O Si O O Si Si Si O Si O O O O Si O O Si Si Si O Si Si O O O O O O Hf O Hf Hf O O O O Hf Hf O Hf O O O O O O Hf Hf O O Hf Hf O O Hf O O Hf Hf O O O O Hf Hf O O Hf O O Hf O O O O O Hf O O Hf O Hf O Hf O O O O Hf O O O Hf O O O O Hf Be Be Be Be O O O O Be O O O Be Li Li", "tags": "011101000001011010001111010101010000000011110111101000111001010111011001112211222121221112221211221122122221111211211122121212111222221211221121111111111111111", "positions_angstrom": [[0.079, 10.281, 7.49], [6.633, 0.024, 12.497], [8.544, 6.068, 11.074], [0.737, 3.606, 9.64], [1.404, 2.57, 7.286], [7.025, 3.032, 8.949], [5.028, 10.358, 6.854], [2.867, 2.865, 5.176], [10.083, 4.404, 7.51], [9.795, 4.608, 5.898], [2.537, 8.238, 8.259], [6.652, 1.566, 9.521], [1.362, 2.436, 5.665], [8.192, 7.355, 11.969], [4.146, 1.27, 10.324], [9.0, 10.304, 5.331], [8.822, 6.577, 9.536], [5.268, 10.115, 8.434], [1.043, 3.939, 8.086], [8.203, 4.44, 5.547], [8.944, 9.039, 8.954], [8.606, 7.716, 14.401], [8.54, 3.405, 9.464], [0.611, 7.829, 10.062], [4.459, 1.349, 6.551], [9.774, 2.593, 11.682], [0.972, 0.906, 5.274], [4.997, 5.621, 11.576], [0.024, 10.211, 5.853], [1.099, 3.47, 13.348], [4.045, 9.175, 6.322], [2.526, 3.984, 12.856], [6.815, 3.069, 7.33], [0.403, 8.743, 5.332], [2.076, 5.134, 7.691], [9.358, 0.05, 8.542], [3.682, 5.298, 7.913], [0.218, 3.483, 5.138], [10.279, 6.094, 5.449], [7.656, 1.917, 5.212], [7.39, 7.683, 13.371], [2.729, 0.664, 12.868], [9.849, 5.08, 11.291], [2.412, 5.401, 12.025], [0.621, 7.326, 6.072], [3.64, 5.204, 9.53], [3.491, 4.074, 14.167], [5.459, 0.502, 9.817], [5.963, 10.111, 11.065], [2.228, 7.192, 5.861], [1.712, 10.016, 12.186], [4.264, 2.882, 6.022], [7.805, 0.562, 6.076], [8.265, 0.832, 7.621], [9.536, 0.954, 11.498], [7.367, 5.034, 11.353], [5.898, 4.008, 9.539], [6.435, 10.212, 6.072], [4.238, 3.925, 7.28], [3.542, 5.944, 11.014], [4.31, 6.599, 7.16], [3.227, 7.478, 10.663], [3.308, 7.849, 6.87], [9.808, 3.694, 10.432], [2.146, 8.343, 9.848], [9.694, 0.843, 9.884], [7.058, 3.302, 5.76], [9.872, 7.699, 9.015], [2.144, 9.784, 10.621], [5.545, 3.432, 5.143], [0.199, 7.421, 7.656], [8.135, 0.574, 12.131], [10.244, 7.335, 18.242], [5.221, 5.33, 15.962], [4.679, 3.806, 20.336], [0.797, 3.809, 21.811], [7.125, 9.077, 17.924], [2.233, 8.135, 14.941], [6.094, 5.561, 19.853], [3.565, 5.556, 20.048], [3.239, 0.305, 21.859], [2.201, 0.186, 17.794], [7.343, 2.056, 21.437], [0.626, 5.539, 17.67], [8.816, 5.557, 20.049], [7.344, 9.055, 21.437], [2.052, 2.449, 16.191], [2.431, 8.091, 17.239], [9.523, 5.268, 16.384], [8.488, 7.305, 21.86], [6.048, 3.809, 21.808], [6.092, 2.059, 19.851], [3.654, 3.916, 16.116], [2.094, 9.054, 21.438], [0.226, 0.178, 12.22], [10.49, 3.704, 18.213], [2.094, 5.555, 21.439], [4.68, 7.307, 20.338], [1.108, 10.115, 15.56], [0.552, 7.42, 15.87], [2.093, 2.056, 21.437], [0.798, 0.309, 21.81], [6.972, 2.164, 15.71], [9.931, 3.806, 20.337], [9.93, 7.308, 20.337], [0.797, 7.311, 21.813], [0.843, 2.06, 19.853], [4.543, 1.888, 15.776], [3.631, 9.671, 15.437], [9.092, 7.263, 16.163], [2.623, 0.819, 15.075], [3.566, 9.055, 20.049], [9.702, 1.742, 16.488], [8.654, 3.362, 15.999], [8.489, 0.305, 21.859], [8.964, 3.584, 14.123], [0.752, 9.139, 17.501], [4.752, 3.718, 18.061], [3.238, 7.303, 21.861], [3.565, 2.058, 20.048], [3.301, 3.034, 11.799], [8.815, 9.057, 20.048], [4.064, 9.222, 17.414], [3.24, 3.806, 21.862], [2.33, 5.083, 16.941], [9.929, 0.307, 20.335], [7.547, 0.598, 17.869], [6.048, 2.031, 17.581], [10.167, 0.285, 18.299], [4.679, 0.307, 20.336], [6.047, 0.311, 21.809], [0.845, 5.561, 19.854], [8.816, 2.058, 20.047], [6.047, 7.31, 21.812], [6.101, 5.576, 17.739], [0.844, 9.06, 19.853], [4.887, 0.399, 18.267], [5.881, 9.128, 16.533], [7.344, 5.555, 21.438], [6.094, 9.06, 19.854], [4.915, 7.369, 18.258], [7.285, 3.888, 17.564], [8.49, 3.805, 21.861], [0.89, 1.846, 17.734], [5.056, 6.418, 14.788], [8.972, 0.451, 17.194], [6.036, 4.973, 10.674], [3.516, 1.555, 11.721], [6.327, 6.596, 13.912], [7.509, 7.021, 17.492], [8.967, 9.248, 16.863], [5.817, 1.102, 13.373], [10.113, 3.407, 13.184], [1.782, 8.715, 13.093], [3.675, 6.958, 14.648], [6.723, 9.138, 13.296], [5.822, 1.656, 14.797], [4.154, 3.21, 10.065], [6.261, 5.066, 12.92]]}, "structure_after_r2SCAN": {"cell_angstrom": [10.5, 10.5, 27.0], "elements": "O Si Si O O Si Si O O Si O O Si O O O O O Si O O O O O O O O O Si O O Si O O O Si Si O O O Si O O O Si O O Si O O Si Si Si O Si O O O O Si O O Si Si Si O Si Si O O O O O O Hf O Hf Hf O O O O Hf Hf O Hf O O O O O O Hf Hf O O Hf Hf O O Hf O O Hf Hf O O O O Hf Hf O O Hf O O Hf O O O O O Hf O O Hf O Hf O Hf O O O O Hf O O O Hf O O O O Hf Be Be Be Be O O O O Be O O O Be Li Li", "tags": "011101000001011010001111010101010000000011110111101000111001010111011001112211222121221112221211221122122221111211211122121212111222221211221121111111111111111", "positions_angstrom": [[0.079, 10.281, 7.49], [6.833, 0.028, 12.439], [8.737, 6.067, 11.05], [0.81, 3.576, 9.629], [1.404, 2.57, 7.286], [7.091, 3.04, 8.943], [5.028, 10.358, 6.854], [2.867, 2.865, 5.176], [10.083, 4.404, 7.51], [9.795, 4.608, 5.898], [2.537, 8.238, 8.259], [6.716, 1.576, 9.506], [1.362, 2.436, 5.665], [8.552, 7.402, 11.909], [4.214, 1.326, 10.238], [9.0, 10.304, 5.331], [8.95, 6.538, 9.501], [5.268, 10.115, 8.434], [1.043, 3.939, 8.086], [8.203, 4.44, 5.547], [8.938, 9.042, 8.968], [9.029, 7.888, 14.315], [8.616, 3.362, 9.482], [0.655, 7.929, 10.067], [4.459, 1.349, 6.551], [9.98, 2.575, 11.683], [0.972, 0.906, 5.274], [5.191, 5.813, 11.476], [0.024, 10.211, 5.853], [1.402, 3.533, 13.346], [4.045, 9.175, 6.322], [2.82, 4.067, 12.852], [6.815, 3.069, 7.33], [0.403, 8.743, 5.332], [2.076, 5.134, 7.691], [9.358, 0.05, 8.542], [3.682, 5.298, 7.913], [0.218, 3.483, 5.138], [10.279, 6.094, 5.449], [7.656, 1.917, 5.212], [7.79, 7.756, 13.314], [2.979, 0.744, 12.785], [10.003, 5.041, 11.279], [2.642, 5.501, 12.075], [0.621, 7.326, 6.072], [3.699, 5.23, 9.529], [3.895, 4.12, 14.082], [5.517, 0.518, 9.793], [6.035, 10.155, 11.061], [2.228, 7.192, 5.861], [1.948, 10.084, 12.151], [4.264, 2.882, 6.022], [7.805, 0.562, 6.076], [8.265, 0.832, 7.621], [9.748, 0.939, 11.473], [7.519, 5.092, 11.328], [6.012, 4.063, 9.532], [6.435, 10.212, 6.072], [4.238, 3.925, 7.28], [3.696, 6.04, 10.982], [4.31, 6.599, 7.16], [3.31, 7.546, 10.616], [3.308, 7.849, 6.87], [9.897, 3.655, 10.427], [2.2, 8.403, 9.838], [9.834, 0.832, 9.855], [7.058, 3.302, 5.76], [9.921, 7.736, 9.02], [2.271, 9.863, 10.559], [5.545, 3.432, 5.143], [0.199, 7.421, 7.656], [8.329, 0.539, 12.034], [10.887, 7.441, 18.11], [5.774, 5.405, 15.858], [5.39, 3.91, 20.201], [1.508, 3.913, 21.676], [7.762, 9.199, 17.774], [2.804, 8.207, 14.797], [6.805, 5.665, 19.719], [4.276, 5.66, 19.913], [3.95, 0.409, 21.724], [2.881, 0.303, 17.563], [8.053, 2.159, 21.302], [1.244, 5.653, 17.525], [9.527, 5.66, 19.914], [8.054, 9.158, 21.302], [2.623, 2.558, 16.059], [3.063, 8.191, 17.079], [10.145, 5.363, 16.237], [9.199, 7.408, 21.726], [6.759, 3.913, 21.674], [6.803, 2.163, 19.716], [4.239, 3.989, 16.022], [2.805, 9.157, 21.303], [0.439, 0.193, 12.228], [11.123, 3.814, 18.084], [2.804, 5.659, 21.304], [5.391, 7.41, 20.203], [1.683, 10.183, 15.427], [1.16, 7.473, 15.739], [2.804, 2.159, 21.302], [1.508, 0.413, 21.675], [7.549, 2.217, 15.592], [10.642, 3.91, 20.202], [10.64, 7.411, 20.202], [1.508, 7.414, 21.678], [1.554, 2.164, 19.718], [5.112, 1.98, 15.749], [4.221, 9.74, 15.255], [9.692, 7.364, 16.005], [3.184, 0.893, 14.993], [4.277, 9.159, 19.914], [10.312, 1.858, 16.343], [9.224, 3.474, 15.884], [9.2, 0.408, 21.724], [9.286, 3.792, 14.006], [1.382, 9.233, 17.364], [5.404, 3.818, 17.962], [3.949, 7.407, 21.726], [4.276, 2.162, 19.913], [3.526, 3.138, 11.734], [9.526, 9.16, 19.914], [4.687, 9.34, 17.237], [3.95, 3.909, 21.727], [2.974, 5.17, 16.892], [10.64, 0.411, 20.201], [8.214, 0.704, 17.736], [6.678, 2.122, 17.47], [10.832, 0.391, 18.155], [5.389, 0.41, 20.201], [6.758, 0.414, 21.674], [1.555, 5.664, 19.719], [9.526, 2.161, 19.912], [6.758, 7.413, 21.677], [6.715, 5.696, 17.608], [1.555, 9.163, 19.718], [5.574, 0.467, 18.137], [6.519, 9.241, 16.374], [8.055, 5.659, 21.303], [6.805, 9.163, 19.719], [5.572, 7.48, 18.112], [7.905, 4.006, 17.412], [9.2, 3.909, 21.726], [1.494, 1.98, 17.598], [5.57, 6.49, 14.73], [9.626, 0.551, 17.053], [6.199, 5.072, 10.62], [3.654, 1.657, 11.629], [6.808, 6.606, 13.842], [8.138, 7.118, 17.338], [9.625, 9.344, 16.726], [6.121, 1.138, 13.362], [10.426, 3.506, 13.092], [2.143, 8.762, 13.004], [4.192, 6.981, 14.492], [6.987, 9.138, 13.216], [6.341, 1.726, 14.748], [4.264, 3.28, 9.972], [6.415, 5.13, 12.848]]}, "run_times": ["melt and quench of 2 cells with the learned potential PET-MAD, 64 runs (159 atoms): 2,230 to 5,603 s each on 4 vCPUs (AMD EPYC, Intel Xeon).", "r²SCAN relaxation, 128 runs (159 atoms): 107 to 1,411 s each on 16 vCPUs (AMD EPYC, Intel Xeon).", "HSE06 single point, 4 runs (159 atoms): 487 to 757 s each on 16 vCPUs (AMD EPYC, Intel Xeon)."]}